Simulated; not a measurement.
{"formula": "InNbO4", "space_group": "Cmcm", "property": "elastic stiffness", "method": {"name": "r²SCAN, from the stresses under strains of about 1% with the atoms relaxed, at 0 K", "program": "dft", "known_error": "In our tests of r²SCAN on semiconductors and insulators without moments, the bulk modulus was typically 6% from the measured one (167 crystals), and the shear modulus 4%, mostly too high (57)."}, "notes": ["The constants are the independent ones, in Voigt's notation, with x along a and y in the plane of a and b.", "The first three moduli are a polycrystal's, as Hill's means of Reuss's and Voigt's bounds, and they give the sound speeds and the Debye temperature. The hydrostatic bulk modulus is a single crystal's, in the limit of zero pressure. The minimum conductivity is Cahill's estimate of what vibrations alone would carry in the same solid fully disordered, at high temperature, and isn't the crystal's.", "An elastically stable crystal can still have unstable vibrations.", "The remaining notes are on the crystal's structure and ground state.", "In a wide-gap oxide of Ti, V, Nb, Ta, Mo or W, the gap in r²SCAN is typically 0 to 15% below the measured edge of absorption, by our tests."], "caution": "The crystal's structure or ground state is in some doubt; see the notes after the results.", "structure": {"cell": {"a": 6.006, "b": 8.875, "c": 6.652}, "sites": [["In", "4a", 0, 0, 0], ["Nb", "4c", 0, 0.3565, 0.25], ["O", "8f", 0, 0.2372, 0.0313], ["O", "8g", 0.2374, 0.978, 0.25]], "relaxed_in": "r²SCAN", "starting_structure": "a calculated one from the Alexandria database"}, "values": {"bulk_modulus_GPa": 75.4, "shear_modulus_GPa": 36.4, "young_modulus_GPa": 94.0, "poisson_ratio": 0.29, "elastically_stable": true, "elastic_constants_GPa": {"C11": 186, "C12": 69.9, "C13": 57.9, "C22": 84.5, "C23": 40.3, "C33": 126, "C44": 51.3, "C55": 37.5, "C66": 27.1}, "density_g_per_cm3": 5.09, "hydrostatic_bulk_modulus_GPa": 69.3, "bulk_modulus_bounds_GPa": [69.3, 81.4], "shear_modulus_bounds_GPa": [34.3, 38.4], "universal_anisotropy_index": 0.77, "bulk_over_shear_modulus": 2.07, "young_moduli_along_x_y_z_GPa": [123, 55.1, 102], "linear_compressibilities_along_x_y_z_per_TPa": [0.42, 9.19, 4.81], "longitudinal_sound_speed_km_per_s": 4.93, "transverse_sound_speed_km_per_s": 2.67, "mean_sound_speed_km_per_s": 2.98, "debye_temperature_K": 362, "minimum_lattice_thermal_conductivity_W_per_m_K": 0.95}, "measured": ["Measured on InNbO4 (P2/c): bulk modulus 179 GPa (powder, synchrotron X-ray diffraction under pressure)."], "ground_state": {"method": "r²SCAN", "program": "dft", "energy_above_hull_meV_per_atom": 137, "magnetic_order": "none"}, "notes_on_the_results": {"notes": ["The remaining notes are on the crystal's structure and ground state.", "The crystal lies 137 meV per atom above another structure of this formula, a measured one (COD 1524100) in space group P2/c."]}, "run_times": {"this_property": ["r²SCAN relaxation in a fixed cell for the elastic constants, 7 runs (12 atoms, 128 k-points): from 7 s to 20 s (both of those: 5 steps) on 16 vCPUs, summing to 88 s."]}}